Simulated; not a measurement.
{"formula": "YNb0.9Ta0.1O4", "space_group": "C2/c", "property": "random alloy", "of": {"alloy": "YNb1-xTaxO4", "x": 0.1}, "method": {"name": "r²SCAN on a special quasirandom cell of 120 atoms, at 0 K and without the entropy of mixing; the gap is HSE06's without spin–orbit coupling, self-consistent on one k-point, plus what a dense mesh adds in the end members, and with degenerate band edges averaged", "program": "The DFT code, and icet 4.0 for the arrangement"}, "notes": ["A point with no name holds a band edge of an end member, and in the alloy may lie on a valley's slope.", "In our tests two codes' mixing energies differed by up to 1.3 meV per atom, which here would be 0.09 eV in the interaction parameter.", "The cell holds only 2 Ta atoms, so it is a rough stand-in for a random alloy, above all for the bowing.", "The distances are means over each shared site's 4 nearest atoms.", "Our list of phases has no other structure of this formula, so none was compared.", "Coordinates of k are in the reciprocal axes of the conventional cell."], "values": {"band_gap_eV": 5.25, "band_gap_with_spin_orbit_eV": 5.25, "gap_type": "indirect", "valence_top_at": "Γ", "conduction_bottom_at": "near k = (0.11, 0.01, 0.38)", "least_direct_gap_eV": 5.41, "gaps_to_the_conduction_edge_at_other_points_eV": {"near k = (0, 0.85, 0)": 5.28, "near k = (0.01, 0.11, 0.35)": 5.31, "near k = (0.77, 0, −0.37)": 5.49, "near k = (0.21, 1, −0.29)": 5.59}, "bowing_at_this_x_eV": 0.5, "end_members_gaps_in_this_structure_eV": {"YNbO4": 5.24, "YTaO4": 5.77}, "mixing_energy_meV_per_atom": 0.1, "interaction_parameter_eV_per_shared_site": 0.008, "formation_energy_eV_per_atom": -3.472, "density_g_per_cm3": 5.73, "volume_Å3_per_atom": 12.3, "volume_above_vegards_law_percent": 0.0, "mean_nearest_neighbour_distances_Å": {"Nb–O": 1.89, "Ta–O": 1.89}}, "structure": {"cell": {"a": 7.071, "b": 10.982, "c": 5.089, "beta": 131.66}, "sites": [["Y", "4e", 0, 0.1288, 0.25], [{"Nb": 0.9, "Ta": 0.1}, "4e", 0, 0.6073, 0.25], ["O", "8f", 0.16, 0.2897, 0.6615], ["O", "8f", 0.2464, 0.4677, 0.2028]], "relaxed_in": "r²SCAN", "starting_structure": "one between the relaxed YNbO4 and YTaO4, both begun in the structure of YNbO4, which is a measured one from the Crystallography Open Database"}, "ground_state": {"method": "r²SCAN", "program": "dft", "energy_above_hull_meV_per_atom": 0}, "notes_on_the_results": {"notes": ["The structure is the supercell's average, in YNbO4's symmetry, and the atoms lie up to 0.04 Å from its sites. A learned potential took the relaxation's first steps, and DFT finished it.", "The formation energy is relative to hcp Y (ferromagnetic in r²SCAN, unlike the real metal; the moments lower it by about 40 meV per atom), bcc Nb, bcc Ta and O₂ molecules."], "on_the_method": {"known_error": "In our tests on 35 oxides of early transition metals to which it gave over 4 eV, HSE06's gap was always wider than the measured one, mostly an edge of absorption, by 1.0 eV on average."}}, "run_times": {"this_property": ["The learned potential PET-MAD, first guess at the structure, which DFT may not use, 2 runs (12 atoms): 12 to 15 s each on 4 vCPUs (AMD EPYC).", "r²SCAN single point, 6 runs (12 atoms): from 10 s to 17 s (both of those: 75 k-points, spin-polarised) on 4 vCPUs, summing to 79 s.", "r²SCAN relaxation, 2 runs (12 atoms, 75 k-points): 10 s (6 steps) and 12 s (5 steps) on 4 vCPUs (AMD EPYC).", "r²SCAN relaxation (120 atoms, 2×2×2 k-mesh, 5 steps): 74 s on 16 vCPUs (AMD EPYC).", "r²SCAN single point with band energies, 7 runs (12 atoms): from 4 s to 10 s (both of those: 75 k-points, bands at 27 k-points) on 4 vCPUs (AMD EPYC), summing to 52 s.", "r²SCAN single point with band energies, 2 runs: 6 s (12 atoms, 75 k-points, bands at 110 k-points) and 50 s (120 atoms, 1 k-point, bands at 10 k-points) on 16 vCPUs (AMD EPYC).", "The learned potential PET-MAD, relaxations of the shaken end members, with the choice of their supercell (120 atoms): 63 s on 4 vCPUs (AMD EPYC).", "HSE06 single point with band energies, 4 runs (12 atoms, bands at 6 k-points): from 14 s (45 k-points) to 19 s (10 k-points) on 16 vCPUs (AMD EPYC), summing to 66 s.", "icet and the learned potential PET-MAD, search for a special quasirandom structure, and its relaxation to start DFT from (120 atoms): 42 s on 4 vCPUs (AMD EPYC).", "r²SCAN+SOC single point with band energies, 2 runs (12 atoms, 10 k-points, bands at 6 k-points): 12 to 13 s each on 4 vCPUs (AMD EPYC).", "HSE06 single point with unfolded bands (120 atoms, 1 k-point, bands at 6 k-points): 42 min on 16 vCPUs (AMD EPYC).", "Together these used 12 vCPU-hours.", "Its runs, timed or not, include those on its pure end members."]}}